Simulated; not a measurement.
{"formula": "CuAu2", "space_group": "I4/mmm", "property": "orbital make-up of the electronic states", "method": {"name": "r²SCAN, with Löwdin's projections of the states", "program": "our DFT code", "known_error": "In our tests on 61 crystals, our DFT code and VASP agreed within 0.05 eV on a centre and 1 point on a share nine times in ten, but another choice of orbitals often changes a share by 10 to 60% of itself, and typically moves a centre by 0.1 eV, or by 0.3 for an early metal's d and 0.7 for a metal's p."}, "notes": ["Our DFT code projects the states on free atoms' orbitals, made orthogonal by Löwdin's method, and our own script averages over energy, so counts and shares are approximate.", "A shell's centre is the mean energy of the middle 80% of its filled states, over all its element's atoms, and its marks are the means around their 10% and 90% points. Its count includes its share of the bonds, so a formally empty shell has one too.", "Energies are from the Fermi level, and states are counted down to −12 eV. A shell may have gaps between its marks, so its centre is a mean and needn't be a level. Weight in a distant band can pull a mark far out, and the centre too.", "Densities of states are of both spins, and are converged to about 5%, except beside narrow peaks and in dips. Those at the Fermi level are averaged over about 0.1 eV, so beside a steep edge they take in its tail.", "These states are calculated without spin–orbit coupling, which would split Au 5d."], "caution": "Some of these results are doubtful; see the notes after them.", "structure": {"cell": {"a": 2.853, "c": 11.478}, "sites": [["Cu", "2a", 0, 0, 0], ["Au", "4e", 0, 0, 0.3457]], "relaxed_in": "r²SCAN", "starting_structure": "a calculated one from the Alexandria database"}, "values": {"filled_shells": {"Cu 3d": {"electrons_per_atom": 9.8, "centre_eV": -2.48, "lower_mark_eV": -4.5, "upper_mark_eV": -1.7}, "Au 5d": {"electrons_per_atom": 9.8, "centre_eV": -4.6, "lower_mark_eV": -6.5, "upper_mark_eV": -2.3}}, "states_at_the_fermi_level_per_eV_per_atom": 0.28, "mean_states_per_eV_per_atom_in_ranges_from_the_fermi_level": {"−1.5 to 0 eV": 0.3, "−0.3 to 0 eV": 0.28, "0 to 0.3 eV": 0.28, "0 to 1.5 eV": 0.26}, "shares_at_the_fermi_level_percent": {"Au 5d": 21, "Cu 3d": 13, "the rest": 66}, "states_at_the_fermi_level_per_eV_per_atom_of_its_element": {"Cu 3d": 0.1, "Au 5d": 0.088}}, "ground_state": {"method": "r²SCAN", "program": "our DFT code", "energy_above_hull_meV_per_atom": 0, "magnetic_order": "none"}, "notes_on_the_results": {"notes": ["Within 1.5 eV of the Fermi level the density of states, per eV and atom and averaged over about 0.1 eV, is highest (0.50) at the lower end of that range. Within 1.5 eV of the Fermi level it is lowest (0.24) at the upper end of that range.", "The rest of the states lies in shells that aren't named, such as most elements' outer s, or in no orbital, as between the atoms. At the Fermi level it is so large that the named shells are a poor description. Most metals' empty p shells aren't projected on, so their neighbours' counts and shares take in part of that weight.", "The remaining notes are on the crystal's structure and ground state.", "The crystal's relaxation began in space group C2/m with 6 atoms in the primitive cell, and ended within 0.03 Å of the higher symmetry of space group I4/mmm."]}, "run_times": {"this_property": ["Our DFT code, r²SCAN single point with density of states (3 atoms, 13×13×13 k-mesh, 24×24×24 k-mesh for the density of states): 33 s on 4 vCPUs (AMD EPYC)."]}}